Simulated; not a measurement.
{"title": "Selective deposition: binding and first reactions of BuPO₃H₂ [butylphosphonic acid] on a disordered RuO₂ layer on Ru(0001), with 3.8 OH per nm² (a model of ruthenium's native oxide)", "notation": "A star marks what is bound to the surface.", "series": [{"series": "Selective deposition: BuPO₃H₂ [butylphosphonic acid] on each surface", "what_changes": "the surface"}, {"series": "Selective deposition: each inhibitor on a disordered RuO₂ layer on Ru(0001), with 3.8 OH per nm² (a model of ruthenium's native oxide)", "what_changes": "the inhibitor"}], "method": {"slab": "The slab has 3 atomic layers of the metal, of which the lowest is held at the bulk's places, under 16 formula units of RuO₂ that a learned potential cooled from 1400 K. r²SCAN+rVV10 chose the places of three split water molecules, and then relaxed shaken forms and the potential's annealed ones, until 60 further shakes gained under 0.02 eV. For this record DFT relaxed all but the 25 held atoms of the slab's 132 (Ru₉₁H₆O₃₅), in a periodic cell of 13.49 by 13.49 Å at 120° (1.57 nm²) that is 32.5 Å high.", "dft": "Plane-wave PAW DFT, with a cutoff of 540 eV (around which the plane waves fade out), the single k-point (0.25, 0.25), Gaussian smearing of 0.2 eV and a dipole correction. Each gas is one molecule in a box, at the same cutoff. Structures were converged on r²SCAN+rVV10's own forces, to 0.03 eV/Å unless a doubt says otherwise, by our optimiser, in which a learned potential only chooses the next point. Each energy is then a single point with a search for lower electronic states, magnetic ones included. The values in optB88-vdW, rev-vdW-DF2 and RPBE are such single points on r²SCAN+rVV10's structures, and not those methods' own minima or saddles. RPBE has no dispersion term, so can put a state that dispersion binds, as it does a large adsorbed molecule, far too high.", "search_for_poses": "Poses of the whole molecule were proposed by the learned potential PET-MAD-S 1.6.0, the learned potential PET-OMat-S 1.0.0 and another learned potential, from 320 starts and by brief heating. DFT relaxed 6 of the lowest. The bound state is the lowest that stayed whole, of those and of the reactions' own starts, and a lower one may exist.", "search_for_reactions": "The sorts of reaction were chosen by rule, from the molecule's groups and the face's sites. Each was searched with the potential PET-MAD (PET-MAD-S 1.6, learned from r²SCAN without spin), with D3(BJ) added, from many docked starts at a few sites of each kind and from the lowest poses, by climbing from half-made bonds and by driving them. DFT followed the likeliest paths of the likeliest sorts, going by their tops and by how firmly their products are held. A product is its own path's, and a lower one may lie at another site. A saddle has a negative curvature in DFT, and was followed down on both sides. No barrier was searched for between the gas, the bound state and a path's own start. A lower path, or another reaction altogether, may exist.", "warnings": "The optimiser's points go through the program's interface for dynamics, which can warn of a trajectory's energy whenever the search jumps to an unrelated structure. A real change of electronic state at a given structure shows against its single point, and is then listed as a doubt.", "states": "All of these are r²SCAN+rVV10's, unless a key names another method. An atom's number is its place in the cell, and a bonded neighbour is any atom within about 1.3 times the sum of the covalent radii, which at a saddle can be a mere contact. Energies count from the surface before the step, with any arriving gas far away. An imaginary wavenumber is from DFT's curvature along a direction that the optimiser's model gave, so its size is a lower limit. Atoms' moments are Hirshfeld's. Where a molecule has no bound empty level, its LUMO is a state of its box. A d band's centre is taken from 10 eV below the Fermi level to 5 eV above. The dipole is the whole cell's, and is positive where its positive end is on top. Lists of vibrations hold the other atoms still, and so can give a smaller imaginary one. Positions are those of the molecule and the atoms that hold it, with the vacuum along +z."}, "known_errors": ["This method's transition states missed our check against measurements: r²SCAN+rVV10 put 18 of 19, mostly of small molecules on silicon and metals, lower against the gas than experiments do, and was off by 0.38 eV on average (76% of their mean size, or 3.7 decades in a rate at 250 °C), and rev-vdW-DF2 by 0.30 eV (59%). A second check judged r²SCAN+rVV10's mean errors by pass marks that we fixed beforehand. Its measurements are mostly of small molecules, and its desorptions mostly of weakly bound ones, near 200 K. The 55 free-energy barriers to desorption from metals were 22% off, mostly too high, which passes, but is no better than guessing one value for all (rev-vdW-DF2 was 30% off, mostly too low, and misses). Without Au and Ag r²SCAN+rVV10's error is 32%, which would miss. The 31 on bare oxides and graphite were 18% off, which passes (rev-vdW-DF2 was 29% off, and misses). The 20 prefactors of desorption were 1.5 decades off, mostly too high, which only just passes, but is no better than guessing one value for all. The 16 free-energy barriers to a first reaction on metals were 26% off, mostly too low, which misses (rev-vdW-DF2 was 26% off, mostly too low, and misses). The 14 free-energy barriers to a layer's decomposition on metals were 51% off, mostly too high, which misses, and is no better than guessing one value for all (rev-vdW-DF2 was 50% off, and misses). The worst was four times too high, in a perfect layer that left its fragments no free site, and 3 more layers gave no value. The 10 chances that a precursor reacts at a collision were 4.2 decades off, too high in 8, which misses, and is no better than guessing one value for all (rev-vdW-DF2 was 4.0 decades off, too high in 8, and misses). About half of those references are our estimates from the dose that saturates a face, whereas the calculation is for its best site. The 12 chances that H₂ or CH₄ reacts at a collision with a metal were 1.6 decades off, too high in 12, which passes (rev-vdW-DF2 was 1.0 decades off, too high in 10, and passes). The 43 full layers' densities were 27% off, which misses. On metals the outcome was right for 42 of 43 molecules that react on heating, and 18 of 27 that leave whole, which misses. Another 5 of its slowest cases hadn't ended. No rate was checked for a precursor of Mo, Ru or Hf, on a native oxide, or for any precursor on a layer.", "In r²SCAN+rVV10, 39 bound states moved by 0.02 eV on average (1% of the binding), and by 0.2 eV at most. The tops of 34 fastest reactions moved by 0.11 eV (11% of the barrier): four were lower by 0.1 to 0.5 eV, and three were higher, the worst by 0.8 and 1.2 eV. Once a slower reaction's top fell by 0.5 eV, which made it the fastest. Both searches share their potentials and their rules for sites, so they can miss the same path.", "Outside the rates, energies are electronic ones, extrapolated to no smearing, with no zero-point, thermal or entropy terms and no spin–orbit coupling. They hold for this slab and coverage, and the slab's size wasn't varied for this case.", "The face is one ideal slab, without steps, defects or impurities other than any that its description names, and it carries one such molecule in each cell.", "These are calculated steps on ideal slabs, and no forecast of whether or where a film grows, even where the methods agree. A rule that we built on such steps called 22 of 50 published cases of selective deposition rightly (44%), where always saying “no selectivity” gets 25."], "doubts": ["Some of these results are doubtful; see the notes after them."], "binding": {"value": {"quantity": "adsorption energy, which is negative where it binds. With its sign turned it's the barrier to desorption, if none lies in the way of adsorption", "eV": {"r²SCAN+rVV10": -2.25, "optB88-vdW": -2.08, "rev-vdW-DF2": -1.76, "RPBE": -0.27}, "agreement": "The slab's 3 methods with dispersion agree on the sign, and span 0.49 eV, or 22% of r²SCAN+rVV10's value. RPBE, without dispersion, has the same sign as r²SCAN+rVV10."}, "relaxed_poses_above_the_lowest_in_r²SCAN+rVV10_eV": "0.00 (it reacted), 0.44, 0.44, 0.49, 0.72, 1.06. These are the relaxations' own energies, before any search for a lower magnetic state.", "held_by": "1 bond between its O and the face's Ru and 2 hydrogen bonds between its H and the face's O", "shortest_distances_Å": {"its O to the face's Ru": 2.06, "its H to the face's O": 1.51}, "its_most_stretched_bond": "O–H, by 6%", "states": {"the surface alone": {"bonded_neighbours_Å": {"Ru88": "O120 1.92, O98 1.94, O119 2.02, O92 2.08, O127 2.12, Ru55 2.67, Ru56 2.75, Ru51 2.80", "O130": "H131 0.97, Ru118 2.06, Ru94 2.13"}, "bader_charges_e": {"Ru88": 1.38, "O130": -1.06}, "moments_muB": {"cell": -3.83, "Ru88": -0.72, "O130": 0.0}, "work_function_eV": 5.54, "d_band_centres_from_the_fermi_level_eV": {"Ru88": -1.61}, "cell's_moment_by_method_muB": {"r²SCAN+rVV10": 3.8, "rev-vdW-DF2": 0.0, "optB88-vdW": 0.0, "RPBE": 0.4}, "dipole_e_Å": -0.24}, "the free molecule": {"bonded_neighbours_Å": {"P137": "O138 1.47, O139 1.60, O140 1.60, C136 1.79", "O138": "P137 1.47", "H150": "O139 0.96"}, "bader_charges_e": {"P137": 3.63, "O138": -1.54, "H150": 0.61}, "homo_lumo_gap_eV": {"r²SCAN+rVV10": 6.79}}, "the bound molecule": {"bonded_neighbours_Å": {"Ru88": "O120 1.90, O98 1.95, O92 2.00, O138 2.06, O127 2.08, O119 2.17", "O130": "H131 0.97, Ru118 2.10, Ru94 2.21", "P137": "O138 1.52, O139 1.55, O140 1.56, C136 1.78", "O138": "P137 1.52, Ru88 2.06", "H150": "O139 1.02"}, "bader_charges_e": {"Ru88": 1.72, "O130": -1.12, "P137": 3.66, "O138": -1.44, "H150": 0.67, "sum over the atoms from the gas": 0.12}, "moments_muB": {"cell": -5.58, "Ru88": -0.94, "O130": 0.0, "P137": 0.0, "O138": -0.02, "H150": 0.0}, "work_function_eV": 5.16, "dipole_e_Å": 0.1}}, "vibrations": {"method": "r²SCAN+rVV10, harmonic, with imaginary wavenumbers written as negative", "moving_atoms": "C4H13O5P", "zero_point_energy_less_the_reactants_eV": 0.06, "wavenumbers_per_cm": [3746, 3704, 3182, 3101, 3092, 3081, 3054, 3030, 3023, 3020, 3007, 2991, 2597, 1503, 1493, 1488, 1478, 1436, 1397, 1384, 1339, 1329, 1319, 1302, 1242, 1219, 1205, 1112, 1091, 1069, 1060, 1039, 1016, 957, 923, 904, 893, 869, 820, 818, 788, 767, 724, 712, 638, 520, 497, 466, 430, 415, 409, 342, 325, 303, 295, 266, 257, 240, 238, 204, 196, 145, 121, 111, 105, 82, 62, 44, 19]}, "positions_Å": "Ru88 -3.92 11.61 12.95; O92 -3.07 10.07 11.97; Ru94 -7.04 11.30 12.41; O98 -5.45 12.46 12.11; Ru118 -8.26 13.78 13.82; O119 -5.58 10.22 13.14; O120 -2.83 12.85 12.01; O127 -2.20 11.21 14.04; O130 -7.46 11.95 14.48; H131 -8.18 11.43 14.85; C133 0.57 13.54 17.57; C134 -0.60 12.58 17.39; C135 -1.83 13.29 16.83; C136 -3.08 12.39 16.84; P137 -4.42 13.05 15.87; O138 -4.13 13.09 14.37; O139 -5.65 12.18 16.23; O140 -4.61 14.52 16.35; H141 0.83 14.01 16.62; H142 0.33 14.33 18.28; H143 1.46 13.02 17.93; H144 -0.86 12.12 18.35; H145 -0.33 11.76 16.72; H146 -2.05 14.19 17.41; H147 -1.61 13.64 15.82; H148 -2.86 11.39 16.44; H149 -3.45 12.25 17.86; H150 -6.38 12.11 15.52; H151 -4.52 15.23 15.66"}, "notes_on_the_binding": ["In optB88-vdW the atoms' moments differ much from r²SCAN+rVV10's in the surface alone and the bound molecule.", "In rev-vdW-DF2 the atoms' moments differ much from r²SCAN+rVV10's in the surface alone and the bound molecule.", "In RPBE the atoms' moments differ much from r²SCAN+rVV10's in the surface alone and the bound molecule."], "reactions": [{"sort": "condensation of its O–H with the face's O–H group", "equation": "OH* + BuPO₃H₂ → O₂P(OH)Bu* + H₂O (path 1 of 2)", "reacting_bonds": {"where_the_path's_search_began": "at a Ru atom bonded to four O and one Ru, beside an OH bonded to one Ru", "bonds_to_form": ["H151–O124", "Ru79–O140"], "bonds_to_break": ["O140–H151"], "bonds_free_to_break_or_stay": ["Ru100–O124"]}, "outcome": "One saddle was found on the path.", "doubts": ["Some of these results are doubtful; see the notes after them."], "values": [{"quantity": "barrier, from the bound molecule to the highest saddle", "eV": {"r²SCAN+rVV10": 0.52, "optB88-vdW": 0.61, "rev-vdW-DF2": 0.58, "RPBE": 0.85}, "agreement": "The slab's 3 methods with dispersion span 0.09 eV, or 17% of r²SCAN+rVV10's value."}, {"quantity": "energy of the highest saddle, from the reactants apart", "eV": {"r²SCAN+rVV10": -1.73, "optB88-vdW": -1.48, "rev-vdW-DF2": -1.18, "RPBE": 0.59}, "agreement": "The slab's 3 methods with dispersion agree on the sign, and span 0.55 eV, or 32% of r²SCAN+rVV10's value. RPBE, without dispersion, has the opposite sign to r²SCAN+rVV10."}, {"quantity": "reaction energy with all the products on the surface, from the reactants apart", "eV": {"r²SCAN+rVV10": -2.52, "optB88-vdW": -2.19, "rev-vdW-DF2": -1.89, "RPBE": -0.09}, "agreement": "The slab's 3 methods with dispersion agree on the sign, and span 0.63 eV, or 25% of r²SCAN+rVV10's value. RPBE, without dispersion, has the same sign as r²SCAN+rVV10."}, {"quantity": "reaction energy with the by-product in the gas, from the reactants apart", "eV": {"r²SCAN+rVV10": -1.04, "optB88-vdW": -0.88, "rev-vdW-DF2": -0.62, "RPBE": 0.54}, "agreement": "The slab's 3 methods with dispersion agree on the sign, and span 0.42 eV, or 40% of r²SCAN+rVV10's value. RPBE, without dispersion, has the opposite sign to r²SCAN+rVV10."}, {"quantity": "desorption energy of the by-product, which includes the surface's relaxation afterwards, with no barrier searched for", "eV": {"r²SCAN+rVV10": 1.47, "optB88-vdW": 1.31, "rev-vdW-DF2": 1.27, "RPBE": 0.63}, "agreement": "The slab's 3 methods with dispersion agree on the sign, and span 0.20 eV, or 14% of r²SCAN+rVV10's value. RPBE, without dispersion, has the same sign as r²SCAN+rVV10."}], "notes": ["In the potential, 7 of the 14 paths that were found reached the product with no saddle.", "In optB88-vdW the atoms' moments differ much from r²SCAN+rVV10's in the surface before the step, the path's start, the saddle, the path's end and the surface after the step.", "In rev-vdW-DF2 the atoms' moments differ much from r²SCAN+rVV10's in the surface before the step, the path's start, the saddle, the path's end and the surface after the step.", "In RPBE the atoms' moments differ much from r²SCAN+rVV10's in the surface before the step, the path's start, the saddle, the path's end and the surface after the step."], "states": [{"state": "the path's start", "is": "a minimum", "energy_eV": -1.82, "lengths_Å": {"H151–O124": 2.86, "Ru79–O140": 2.5, "O140–H151": 1.03, "Ru100–O124": 1.92}, "bonded_neighbours_Å": {"Ru79": "O107 1.82, O105 1.91, O120 2.01, O86 2.05, Ru57 2.58, Ru62 2.66", "Ru100": "O116 1.91, O124 1.92, O114 2.01, O87 2.02, O123 2.04, O86 2.07", "O124": "H125 0.97, Ru100 1.92", "O140": "H151 1.03, P137 1.57", "H151": "O140 1.03"}, "bader_charges_e": {"Ru79": 1.37, "Ru100": 1.78, "O124": -1.01, "O140": -1.47, "H151": 0.67, "sum over the atoms from the gas": 0.16}, "moments_muB": {"cell": -4.53, "Ru79": 0.33, "Ru100": -0.65, "O124": -0.15, "O140": 0.0, "H151": 0.0}, "work_function_eV": 4.95, "dipole_e_Å": 0.29, "other_bonds_since_the_reactants": "Ru88–O138 formed"}, {"state": "the saddle", "is": "a saddle", "energy_eV": -1.73, "lengths_Å": {"H151–O124": 2.27, "Ru79–O140": 2.45, "O140–H151": 0.98, "Ru100–O124": 1.94}, "angles_deg": {"O140–H151–O124": 119, "Ru100–O124–H151": 116, "H151–O140–Ru79": 102}, "imaginary_wavenumber_per_cm": 428, "bonded_neighbours_Å": {"Ru79": "O107 1.83, O105 1.91, O120 2.01, O86 2.06, Ru57 2.57, Ru62 2.65", "Ru100": "O116 1.91, O124 1.94, O114 2.01, O87 2.03, O123 2.04, O86 2.07", "O124": "H125 0.97, Ru100 1.94", "O140": "H151 0.98, P137 1.58", "H151": "O140 0.98"}, "bader_charges_e": {"Ru79": 1.37, "Ru100": 1.77, "O124": -1.05, "O140": -1.44, "H151": 0.67}, "moments_muB": {"cell": -4.64, "Ru79": 0.35, "Ru100": -0.65, "O124": -0.12, "O140": 0.0, "H151": 0.0}, "work_function_eV": 4.88, "dipole_e_Å": 0.34, "other_bonds_since_the_reactants": "Ru88–O138 formed"}, {"state": "the path's end", "is": "a minimum", "energy_eV": -2.52, "lengths_Å": {"H151–O124": 0.99, "Ru79–O140": 2.23, "O140–H151": 1.74, "Ru100–O124": 2.11}, "bonded_neighbours_Å": {"Ru79": "O107 1.85, O105 1.92, O120 2.02, O86 2.06, O140 2.23, Ru57 2.58, Ru62 2.70", "Ru100": "O116 1.94, O114 1.95, O87 1.99, O123 2.04, O86 2.07, O124 2.11", "O124": "H125 0.98, H151 0.99, Ru100 2.11", "O140": "P137 1.52, Ru79 2.23", "H151": "O124 0.99"}, "bader_charges_e": {"Ru79": 1.42, "Ru100": 1.67, "O124": -1.18, "O140": -1.47, "H151": 0.65}, "moments_muB": {"cell": -1.57, "Ru79": 0.42, "Ru100": -0.25, "O124": 0.0, "O140": 0.0, "H151": 0.0}, "work_function_eV": 5.08, "dipole_e_Å": 0.17, "other_bonds_since_the_reactants": "Ru88–O138 formed"}, {"state": "the surface after the step", "is": "a minimum", "lengths_Å": {"Ru79–O140": 2.11}, "bonded_neighbours_Å": {"Ru79": "O105 1.92, O107 1.94, O120 1.97, O86 2.09, O140 2.11, Ru57 2.68, Ru62 2.78", "Ru100": "O116 1.91, O114 1.98, O87 1.98, O86 2.04, O123 2.06, O107 2.14", "O140": "P137 1.51, Ru79 2.11"}, "bader_charges_e": {"Ru79": 1.43, "Ru100": 1.68, "O140": -1.45}, "moments_muB": {"cell": -2.29, "Ru79": 0.28, "Ru100": -0.4, "O140": 0.01}, "work_function_eV": 5.21, "cell's_moment_by_method_muB": {"r²SCAN+rVV10": 2.3, "rev-vdW-DF2": 0.5, "optB88-vdW": 0.6, "RPBE": 1.0}, "dipole_e_Å": 0.06, "other_bonds_since_the_reactants": "Ru88–O138 and Ru100–O107 formed"}, {"state": "the leaving gas", "is": "a molecule of H₂O", "lengths_Å": {"H151–O124": 0.96}, "bonded_neighbours_Å": {"O124": "H151 0.96, H125 0.96", "H151": "O124 0.96"}, "bader_charges_e": {"O124": -1.13, "H151": 0.57}, "homo_lumo_gap_eV": {"r²SCAN+rVV10": 7.22}}], "vibrations_at_its_top": {"method": "r²SCAN+rVV10, harmonic, with imaginary wavenumbers written as negative", "moving_atoms": "C4H13O6P", "zero_point_energy_less_the_reactants_eV": 0.05, "wavenumbers_per_cm": [3720, 3702, 3506, 3100, 3093, 3090, 3056, 3037, 3029, 3019, 3009, 2997, 2904, 1504, 1492, 1490, 1478, 1437, 1403, 1384, 1344, 1329, 1306, 1249, 1227, 1211, 1163, 1111, 1090, 1064, 1063, 1012, 995, 967, 916, 904, 902, 874, 841, 802, 771, 763, 722, 634, 561, 526, 509, 484, 461, 414, 410, 365, 349, 323, 299, 290, 261, 250, 247, 239, 219, 198, 156, 152, 133, 124, 102, 93, 64, 47, 18, -429]}, "positions_Å": {"the saddle": "Ru57 2.58 3.15 10.19; Ru62 5.41 3.07 10.15; Ru79 3.95 3.16 12.37; O86 4.05 5.21 12.40; O87 6.83 4.78 12.24; Ru88 2.76 -0.18 12.82; Ru100 5.68 5.91 13.46; O105 2.07 3.38 12.11; O107 5.45 2.69 13.31; O114 5.62 7.33 12.05; O116 7.02 6.93 14.37; O120 3.88 1.18 12.03; O123 4.20 6.94 14.42; O124 5.43 4.71 14.96; H125 6.10 4.01 14.97; C133 7.38 1.82 17.78; C134 6.02 1.15 17.83; C135 5.06 1.76 16.82; C136 3.68 1.08 16.83; P137 2.57 1.67 15.56; O138 2.13 0.62 14.58; O139 1.36 2.34 16.28; O140 3.32 2.78 14.71; H141 7.83 1.71 16.79; H142 7.30 2.89 17.99; H143 8.07 1.39 18.52; H144 5.59 1.24 18.84; H145 6.12 0.08 17.63; H146 4.95 2.83 17.01; H147 5.51 1.68 15.82; H148 3.79 0.01 16.66; H149 3.19 1.22 17.80; H150 0.72 2.64 15.57; H151 3.42 3.68 15.09", "the surface after the step": "Ru57 2.63 3.15 10.20; Ru62 5.41 3.07 10.12; Ru79 4.00 3.10 12.51; O86 4.00 5.18 12.28; O87 6.97 4.82 12.05; Ru88 2.76 -0.15 12.97; Ru100 5.70 5.73 13.26; O105 2.13 3.31 12.12; O107 5.55 3.62 13.54; O114 5.56 7.37 12.15; O116 6.94 6.58 14.45; O120 3.88 1.16 12.15; O123 4.24 6.65 14.39; C133 7.40 2.21 17.86; C134 6.10 1.41 17.82; C135 5.10 2.01 16.84; C136 3.82 1.19 16.74; P137 2.71 1.76 15.44; O138 2.06 0.59 14.67; O139 1.55 2.48 16.21; O140 3.48 2.67 14.51; H141 7.86 2.23 16.87; H142 7.22 3.24 18.17; H143 8.12 1.77 18.56; H144 5.66 1.36 18.82; H145 6.32 0.37 17.53; H146 4.86 3.03 17.14; H147 5.58 2.09 15.86; H148 4.05 0.14 16.51; H149 3.26 1.19 17.67; H150 0.84 2.71 15.56"}, "notes_on_the_results": {"doubts": ["The single point of the path's end has a force of 0.10 eV/Å, where the run that made its structure had 0.02."]}}, {"sort": "scission of its O–H bond", "equation": "BuPO₃H₂ → O₂P(OH)Bu* + H*, by O–H scission", "reacting_bonds": {"where_the_path's_search_began": "with the molecule's H brought to an O atom bonded to two Ru, and its O to a Ru atom bonded to four O and one Ru", "bonds_to_form": ["H150–O116"], "bonds_to_break": ["O139–H150"], "pairs_that_the_search_drew_together": ["O138–Ru85"]}, "outcome": "One saddle was found on the path.", "doubts": ["Some of these results are doubtful; see the notes after them."], "values": [{"quantity": "barrier, from the bound molecule to the highest saddle", "eV": {"r²SCAN+rVV10": 0.31, "optB88-vdW": 0.35, "rev-vdW-DF2": 0.23, "RPBE": 0.68}, "agreement": "The slab's 3 methods with dispersion span 0.12 eV, or 39% of r²SCAN+rVV10's value."}, {"quantity": "energy of the highest saddle, from the reactants apart", "eV": {"r²SCAN+rVV10": -1.94, "optB88-vdW": -1.73, "rev-vdW-DF2": -1.53, "RPBE": 0.41}, "agreement": "The slab's 3 methods with dispersion agree on the sign, and span 0.41 eV, or 21% of r²SCAN+rVV10's value. RPBE, without dispersion, has the opposite sign to r²SCAN+rVV10."}, {"quantity": "reaction energy with all the products on the surface, from the reactants apart", "eV": {"r²SCAN+rVV10": -2.13, "optB88-vdW": -1.86, "rev-vdW-DF2": -1.67, "RPBE": 0.35}, "agreement": "The slab's 3 methods with dispersion agree on the sign, and span 0.46 eV, or 22% of r²SCAN+rVV10's value. RPBE, without dispersion, has the opposite sign to r²SCAN+rVV10."}], "notes": ["In the potential, 5 of the 22 paths that were found reached the product with no saddle.", "In optB88-vdW the atoms' moments differ much from r²SCAN+rVV10's in the surface before the step, the path's start, the saddle and the path's end.", "In rev-vdW-DF2 the atoms' moments differ much from r²SCAN+rVV10's in the surface before the step, the path's start, the saddle and the path's end.", "In RPBE the atoms' moments differ much from r²SCAN+rVV10's in the surface before the step, the path's start, the saddle and the path's end."], "states": [{"state": "the saddle", "is": "a saddle", "energy_eV": -1.94, "lengths_Å": {"H150–O116": 1.23, "O139–H150": 1.15, "O138–Ru85": 2.09}, "angles_deg": {"O139–H150–O116": 176}, "imaginary_wavenumber_per_cm": 327, "bonded_neighbours_Å": {"Ru85": "O99 1.96, O102 1.97, O92 2.07, O138 2.09, O84 2.17, Ru54 2.67", "O116": "H150 1.23, Ru100 1.95, Ru103 1.98", "O138": "P137 1.50, Ru85 2.09", "O139": "H150 1.15, P137 1.56", "H150": "O139 1.15, O116 1.23"}, "bader_charges_e": {"Ru85": 1.25, "O116": -0.99, "O138": -1.46, "O139": -1.47, "H150": 0.65, "sum over the atoms from the gas": 0.07}, "moments_muB": {"cell": -2.59, "Ru85": 0.48, "O116": -0.08, "O138": 0.02, "O139": 0.0, "H150": 0.0}, "work_function_eV": 5.2, "dipole_e_Å": 0.06}, {"state": "the path's end", "is": "a minimum", "energy_eV": -2.13, "lengths_Å": {"H150–O116": 1.01, "O139–H150": 1.5, "O138–Ru85": 2.07}, "bonded_neighbours_Å": {"Ru85": "O99 1.95, O102 1.97, O92 2.07, O138 2.07, O84 2.17, Ru54 2.67", "O116": "H150 1.01, Ru100 2.01, Ru103 2.02", "O138": "P137 1.51, Ru85 2.07", "O139": "P137 1.56, Ru109 2.28", "H150": "O116 1.01"}, "bader_charges_e": {"Ru85": 1.26, "O116": -1.07, "O138": -1.44, "O139": -1.45, "H150": 0.64, "sum over the atoms from the gas": 0.09}, "moments_muB": {"cell": -2.4, "Ru85": 0.54, "O116": 0.0, "O138": 0.02, "O139": 0.0, "H150": 0.0}, "work_function_eV": 5.19, "dipole_e_Å": 0.07, "other_bonds_since_the_reactants": "Ru109–O139 formed"}], "notes_on_the_results": {"doubts": ["Another proposed path, which might be lower, came to nothing in DFT. The path has a hump, at which no saddle was found.", "The single point of the path's start has a force of 0.13 eV/Å, where the run that made its structure had 0.03.", "The single point of the saddle has a force of 0.11 eV/Å, where the run that made its structure had 0.01."]}}, {"sort": "condensation of its O–H with the face's O–H group", "equation": "OH* + BuPO₃H₂ → O₂P(OH)Bu* + H₂O (path 2 of 2)", "reacting_bonds": {"where_the_path's_search_began": "at a Ru atom bonded to four O and one Ru, beside an OH bonded to one Ru, with the acid's other O binding", "bonds_to_form": ["H150–O124", "Ru79–O138"], "bonds_to_break": ["O139–H150"], "bonds_free_to_break_or_stay": ["Ru100–O124"]}, "outcome": "No barrier was found along this path. DFT followed it downhill to the reacted state. It starts 0.51 eV below the reactants apart, with the gas's nearest atom 2.1 Å from one of the surface's.", "values": [{"quantity": "reaction energy with all the products on the surface, from the reactants apart", "eV": {"r²SCAN+rVV10": -1.99, "optB88-vdW": -1.87, "rev-vdW-DF2": -1.62, "RPBE": 0.22}, "agreement": "The slab's 3 methods with dispersion agree on the sign, and span 0.37 eV, or 19% of r²SCAN+rVV10's value. RPBE, without dispersion, has the opposite sign to r²SCAN+rVV10."}, {"quantity": "reaction energy with the by-product in the gas, from the reactants apart", "eV": {"r²SCAN+rVV10": -0.72, "optB88-vdW": -0.74, "rev-vdW-DF2": -0.53, "RPBE": 0.65}, "agreement": "The slab's 3 methods with dispersion agree on the sign, and span 0.21 eV, or 29% of r²SCAN+rVV10's value. RPBE, without dispersion, has the opposite sign to r²SCAN+rVV10."}, {"quantity": "desorption energy of the by-product, which includes the surface's relaxation afterwards, with no barrier searched for", "eV": {"r²SCAN+rVV10": 1.27, "optB88-vdW": 1.14, "rev-vdW-DF2": 1.09, "RPBE": 0.43}, "agreement": "The slab's 3 methods with dispersion agree on the sign, and span 0.18 eV, or 14% of r²SCAN+rVV10's value. RPBE, without dispersion, has the same sign as r²SCAN+rVV10."}], "notes": ["In optB88-vdW the atoms' moments differ much from r²SCAN+rVV10's in the surface before the step, the path's end and the surface after the step.", "In rev-vdW-DF2 the atoms' moments differ much from r²SCAN+rVV10's in the surface before the step, the path's end and the surface after the step.", "In RPBE the atoms' moments differ much from r²SCAN+rVV10's in the surface before the step, the path's end and the surface after the step."], "states": [{"state": "the path's end", "is": "a minimum", "energy_eV": -1.99, "lengths_Å": {"H150–O124": 1.08, "Ru79–O138": 2.13, "O139–H150": 1.34, "Ru100–O124": 2.04}, "bonded_neighbours_Å": {"Ru79": "O107 1.84, O105 1.91, O120 1.98, O86 2.05, O138 2.13, Ru57 2.63, Ru62 2.75", "Ru100": "O116 1.92, O114 1.95, O87 2.01, O124 2.04, O123 2.05, O86 2.08", "O124": "H125 0.98, H150 1.08, Ru100 2.04", "O138": "P137 1.53, Ru79 2.13", "O139": "P137 1.50", "H150": "O124 1.08"}, "bader_charges_e": {"Ru79": 1.5, "Ru100": 1.72, "O124": -1.19, "O138": -1.42, "O139": -1.51, "H150": 0.67}, "moments_muB": {"cell": -3.95, "Ru79": 0.45, "Ru100": -0.42, "O124": -0.02, "O138": 0.01, "O139": 0.0, "H150": 0.0}, "work_function_eV": 5.38, "dipole_e_Å": -0.1}, {"state": "the surface after the step", "is": "a minimum", "lengths_Å": {"Ru79–O138": 2.01}, "bonded_neighbours_Å": {"Ru79": "O105 1.93, O107 1.95, O120 1.97, O138 2.01, O86 2.04, Ru57 2.73, Ru62 2.77", "Ru100": "O116 1.91, O114 1.97, O87 1.99, O123 2.03, O86 2.06, O107 2.15", "O138": "P137 1.56, Ru79 2.01", "O139": "P137 1.49"}, "bader_charges_e": {"Ru79": 1.47, "Ru100": 1.7, "O138": -1.35, "O139": -1.52}, "moments_muB": {"cell": -4.0, "Ru79": 0.38, "Ru100": -0.43, "O138": 0.02, "O139": 0.0}, "work_function_eV": 5.69, "cell's_moment_by_method_muB": {"r²SCAN+rVV10": 4.0, "rev-vdW-DF2": 0.5, "optB88-vdW": 0.7, "RPBE": 0.8}, "dipole_e_Å": -0.36, "other_bonds_since_the_reactants": "Ru100–O107 formed"}]}], "other_sorts_that_were_searched": [{"sort": "scission of one of its C–H bonds", "equation": "BuPO₃H₂ → C₄H₁₀O₃P* + H*, by C–H scission", "outcome": "The potential ranked it behind those above, so DFT didn't follow it."}], "rates": {"about": "Rates are by transition-state theory, from each named method's energies on r²SCAN+rVV10's structures, with a value for each temperature. The spread is the range of the methods' logarithms. rev-vdW-DF2 and optB88-vdW are close kin, so their agreement shows little. Gases are ideal, with their translation, rigid rotation, symmetry number and spin. Calculated vibrations are r²SCAN+rVV10's harmonic ones, of the whole molecule and of the surface's light atoms that it engages. A small imaginary one counts as real, and any under 50 cm⁻¹ is raised to that. Estimated vibrations come from a rule of ours, which turns a gas's rigid motions into soft vibrations and is fitted to calculated ones, so their prefactors are only typical ones. On 919 calculated states, most of them outside that fit, it misses the free energy's thermal part by 12% on average (about 13-fold in a rate at 280 °C), and by far more with bulky ligands, so it's shifted to match a like calculated state where there is one. Every site is taken to cover 0.2 nm², to match the calculated one, to ignore its neighbours and to trap each molecule that strikes it while it's empty. Desorption follows from that by detailed balance. “At once” marks a constant over kT/h, about 10¹³ s⁻¹, where this theory fails and no spread is given. A reaction's rate is how fast an unreacted site is converted for good, if that were its only reaction. A product can fall back until its by-product leaves, or until a further step uses it up, which is assumed to take a second. Only the time that a site spends unreacted is counted, so a rate can exceed that step's. The rate includes the wait for a molecule, so it can't exceed the collisions, and methods that all reach that limit may still differ on the barrier. Tunnelling, other conformers and a weakly bound molecule's free gliding are left out, so the spread isn't the whole error. These are single steps on an ideal face, and not rates of growth.", "celsius": [150, 250, 350, 450], "gas_pressure_Pa": 10, "log10_collisions_with_a_site_per_second": [4.3, 4.3, 4.3, 4.2], "the_whole_molecule": {"vibrations": "calculated", "entropy_of_adsorption_J_per_mol_K_at_250_C_and_1_bar": -243, "desorption": {"log10_prefactor_per_second_at_250_C": 20.8, "arrhenius_activation_energy_eV_at_250_C": {"r²SCAN+rVV10": 2.19, "rev-vdW-DF2": 1.7, "optB88-vdW": 2.02}, "log10_rate_constant_per_second": {"r²SCAN+rVV10": [-5.3, -0.3, 3.1, 5.5], "rev-vdW-DF2": [0.6, 4.4, 7.1, 8.9], "optB88-vdW": [-3.3, 1.3, 4.4, 6.6], "spread": [5.9, 4.7, 4.0, 3.4]}}, "log10_share_of_sites_taken_if_it_did_not_react": {"r²SCAN+rVV10": [0.0, 0.0, 0.0, -1.3], "rev-vdW-DF2": [0.0, -0.4, -2.8, -4.7], "optB88-vdW": [0.0, 0.0, -0.4, -2.4], "spread": [0.0, 0.4, 2.8, 3.4]}}, "reactions": [{"equation": "OH* + BuPO₃H₂ → O₂P(OH)Bu* + H₂O (path 1 of 2)", "note": "By r²SCAN+rVV10 at 150 °C its product mostly falls back, so its rate rests on the assumed further step, and would be higher if that is quicker.", "vibrations": "calculated and estimated", "over_its_transition_state_from_the_bound_molecule": {"log10_prefactor_per_second_at_250_C": 13.2, "arrhenius_activation_energy_eV_at_250_C": {"r²SCAN+rVV10": 0.54, "rev-vdW-DF2": 0.6, "optB88-vdW": 0.62}, "log10_rate_constant_per_second": {"r²SCAN+rVV10": [6.8, 8.0, 8.9, 9.5], "rev-vdW-DF2": [6.1, 7.5, 8.4, 9.0], "optB88-vdW": [5.8, 7.2, 8.1, 8.9], "spread": [1.0, 0.8, 0.8, 0.6]}}, "log10_reverse_rate_constant_per_second": {"r²SCAN+rVV10": [3.2, 5.1, 6.4, 7.3], "rev-vdW-DF2": [5.8, 7.0, 7.8], "optB88-vdW": [4.0, 5.8, 6.9, 7.8]}, "desorption_of_its_by_product": {"log10_prefactor_per_second_at_250_C": 16.4, "arrhenius_activation_energy_eV_at_250_C": {"r²SCAN+rVV10": 1.42, "rev-vdW-DF2": 1.22, "optB88-vdW": 1.26}, "log10_rate_constant_per_second": {"r²SCAN+rVV10": [-0.6, 2.7, 4.9, 6.5], "rev-vdW-DF2": [1.8, 4.6, 6.5, 7.9], "optB88-vdW": [1.4, 6.2, 7.6]}}, "log10_rate_of_first_reaching_its_product_per_site_per_second": {"rev-vdW-DF2": [4.0]}, "log10_rate_per_site_per_second_if_it_were_the_only_reaction": {"r²SCAN+rVV10": [3.6], "rev-vdW-DF2": [3.7, 3.8], "optB88-vdW": [3.1]}}, {"equation": "BuPO₃H₂ → O₂P(OH)Bu* + H*, by O–H scission", "note": "By r²SCAN+rVV10 at 150 °C its product mostly falls back, so its rate rests on the assumed further step, and would be higher if that is quicker.", "vibrations": "calculated", "over_its_transition_state_from_the_bound_molecule": {"log10_prefactor_per_second_at_250_C": 12.6, "log10_rate_constant_per_second": {"r²SCAN+rVV10": [9.9, 10.4, 10.7, 11.0], "rev-vdW-DF2": [10.9, 11.2, 11.4, 11.6], "optB88-vdW": [9.4, 10.0, 10.4, 10.7], "spread": [1.5, 1.2, 1.0, 0.9]}}, "log10_rate_per_site_per_second_if_it_were_the_only_reaction": {"r²SCAN+rVV10": [-2.1, -1.8, -1.7, -2.8], "rev-vdW-DF2": [-1.8, -1.9, -6.0], "optB88-vdW": [-3.4, -2.9, -2.9, -4.7]}}, {"equation": "OH* + BuPO₃H₂ → O₂P(OH)Bu* + H₂O (path 2 of 2)", "note": "No barrier was found on the path to its product.", "vibrations": "calculated and estimated", "log10_rate_per_site_per_second_if_it_were_the_only_reaction": {"r²SCAN+rVV10": [-0.8, 2.5], "rev-vdW-DF2": [2.8, 4.0, 3.7], "optB88-vdW": [1.4, 4.0]}}]}, "notes_on_the_results": {"doubts": ["This is one patch of 1.6 nm², whose sites differ from each other and from other patches', and it has many forms of much the same energy. Its thickness and oxygen content were set, and not calculated. In r²SCAN+rVV10 some of its Ru have weak moments, which weren't checked against a measurement.", "The search for poses also met a reacted state (BuPO₃H₂ → PC₄H₁₀O₃* + H*) at about -2.7 eV in r²SCAN+rVV10, below the bound molecule and every product on the surface that is given. No path to it is given, so the molecule may be held more firmly than these values and rates suggest."]}, "run_times": ["placing of the adsorbate's starts, by geometry alone: 8 s on 4 vCPUs (AMD EPYC).", "relaxations with a learned potential, and not DFT, 2 runs (151 atoms): 2 to 41 s each on one shared H100.", "anneals by molecular dynamics, and relaxations with a learned potential, and not DFT, 4 runs (148 to 151 atoms): 34 to 60 s each on one shared H100.", "search for poses with the learned potential PET-MAD-S 1.6.0 and D3 (151 atoms): 2,813 s on 16 vCPUs (AMD EPYC).", "search for poses with the learned potential PET-OMat-S 1.0.0 and D3 (151 atoms): 2,114 s on 16 vCPUs (AMD EPYC).", "a run of the DFT code that needed more memory, 15 runs (132 to 151 atoms): 941 to 4,532 s each on 16 vCPUs (AMD EPYC, Intel Xeon).", "r²SCAN+rVV10 relaxation, with the learned potential PET-MAD choosing the steps, 4 runs (132 to 148 atoms): 566 to 3,138 s each on 32 vCPUs (AMD EPYC, Intel Xeon).", "r²SCAN+rVV10 single point, with a search for lower electronic states, 18 runs (132 to 151 atoms): 1,016 to 5,868 s each on 16 vCPUs (AMD EPYC, Intel Xeon).", "r²SCAN+rVV10 relaxation of a molecule in the DFT code, with the learned potential PET-MAD choosing the steps, 3 runs (3 to 19 atoms): 17 to 27 s each on 8 vCPUs (AMD EPYC, Intel Xeon).", "r²SCAN+rVV10 single point of a molecule in the DFT code, with a search for lower electronic states, 3 runs (3 to 19 atoms): 17 to 38 s each on 8 vCPUs (AMD EPYC, Intel Xeon).", "r²SCAN+rVV10 relaxation, with the learned potential PET-MAD choosing the steps, 6 runs (132 to 151 atoms): 81 to 119 s each on one H200.", "r²SCAN+rVV10 relaxation, with the learned potential PET-MAD choosing the steps, 5 runs (132 to 151 atoms): 98 to 125 s each on one H100.", "search for the step's paths with the learned potential PET-MAD and D3(BJ), 3 runs (151 atoms): 4,053 to 5,775 s each on 16 vCPUs (AMD EPYC).", "r²SCAN+rVV10 search for saddles and their ends in the DFT code, with the learned potential PET-MAD choosing the steps, 5 runs (151 atoms): 175 to 1,097 s each on one H200.", "rev-vdW-DF2 single point of a molecule in the DFT code, with a search for lower electronic states, 3 runs (3 to 19 atoms): 12 to 41 s each on 8 vCPUs (AMD EPYC, Intel Xeon).", "optB88-vdW single point of a molecule in the DFT code, with a search for lower electronic states, 3 runs (3 to 19 atoms): 12 to 41 s each on 8 vCPUs (AMD EPYC, Intel Xeon).", "RPBE single point of a molecule in the DFT code, with a search for lower electronic states, 3 runs (3 to 19 atoms): 7 to 28 s each on 8 vCPUs (AMD EPYC, Intel Xeon).", "rev-vdW-DF2 single point, with a search for lower electronic states, 2 runs (132 to 151 atoms): 700 to 2,404 s each on 16 vCPUs (AMD EPYC, Intel Xeon).", "optB88-vdW single point, with a search for lower electronic states, 2 runs (132 to 151 atoms): 1,033 to 1,325 s each on 16 vCPUs (AMD EPYC).", "RPBE single point, with a search for lower electronic states, 2 runs (132 to 151 atoms): 1,178 to 3,046 s each on 16 vCPUs (AMD EPYC, Intel Xeon).", "rev-vdW-DF2 single points on 3 structures in the DFT code, with a search for lower electronic states (151 atoms): 2,192 s on 16 vCPUs (AMD EPYC).", "optB88-vdW single points on 3 structures in the DFT code, with a search for lower electronic states (151 atoms): 2,614 s on 16 vCPUs (AMD EPYC).", "RPBE single points on 3 structures in the DFT code, with a search for lower electronic states (151 atoms): 2,245 s on 16 vCPUs (AMD EPYC).", "rev-vdW-DF2 single points on 2 structures in the DFT code, with a search for lower electronic states (151 atoms): 1,521 s on 16 vCPUs (AMD EPYC).", "optB88-vdW single points on 2 structures in the DFT code, with a search for lower electronic states (151 atoms): 3,202 s on 16 vCPUs (AMD EPYC).", "RPBE single points on 2 structures in the DFT code, with a search for lower electronic states (151 atoms): 1,478 s on 16 vCPUs (AMD EPYC).", "r²SCAN+rVV10 search for saddles and their ends in the DFT code, with the learned potential PET-MAD choosing the steps (151 atoms): 341 s on one H100.", "rev-vdW-DF2 single points on 4 structures in the DFT code, with a search for lower electronic states (151 atoms): 3,258 s on 16 vCPUs (AMD EPYC).", "optB88-vdW single points on 4 structures in the DFT code, with a search for lower electronic states (151 atoms): 3,661 s on 16 vCPUs (AMD EPYC).", "RPBE single points on 4 structures in the DFT code, with a search for lower electronic states (151 atoms): 3,400 s on 16 vCPUs (AMD EPYC).", "r²SCAN+rVV10 force constants by finite differences in the DFT code, 11 runs (132 to 151 atoms): 1,956 to 13,354 s each on 32 vCPUs (AMD EPYC, Intel Xeon).", "r²SCAN+rVV10 force constants by finite differences in the DFT code (19 atoms): 606 s on 8 vCPUs (AMD EPYC)."]}